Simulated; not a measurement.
{"formula": "AgCu2GeF8", "space_group": "P-1", "property": "plasma frequency and Fermi velocity", "method": {"name": "r²SCAN+U (U = 3 eV on Cu)", "program": "The DFT code and BoltzTraP2 26.3.1", "known_error": "In our tests on 28 metals, its plasma frequencies missed the measured ones by 13% in the median and were mostly too high, most of all in the magnets Fe and FeSn, at 1.7 and 2.6 times the measured."}, "notes": ["BoltzTraP2 interpolated the bands from 1952 irreducible k-points. The sums over the Fermi surface are at 300 K, without spin–orbit coupling. The plasma frequency is Drude's, unscreened. All electrons are taken to have one mean free path λ, which isn't calculated. Correlations that make electrons heavier are left out.", "These figures depend on the U, and this method can leave a real Mott insulator metallic.", "These are the figures of the magnetic order that is given, and can change much with that order.", "The remaining notes are on the crystal's structure and ground state.", "r²SCAN+U can choose the wrong magnetic order, or give one to a crystal that really has none."], "caution": "The crystal's structure or ground state is in some doubt; see the notes after the results.", "values": {"plasma_frequency_eV": 0.41, "rms_fermi_velocity_1e5_m_per_s": 0.48, "resistivity_times_mean_free_path_1e-16_ohm_m2": 150, "lowest_plasma_frequency_eV": 0.25, "highest_plasma_frequency_eV": 0.49, "resistivity_times_mean_free_path_along_best_axis_1e-16_ohm_m2": 106, "resistivity_times_mean_free_path_along_worst_axis_1e-16_ohm_m2": 315, "spin_polarisation_of_current_percent": -100}, "structure": {"cell": {"a": 4.723, "b": 4.845, "c": 7.042, "alpha": 80.36, "beta": 81.76, "gamma": 85.31}, "sites": [["Ag", "1a", 0, 0, 0], ["Cu", "2i", 0.4497, 0.4705, 0.228], ["Ge", "1b", 0, 0, 0.5], ["F", "2i", 0.1791, 0.7934, 0.6897], ["F", "2i", 0.2334, 0.8423, 0.3169], ["F", "2i", 0.2481, 0.2742, 0.4762], ["F", "2i", 0.3281, 0.3177, 0.9937]], "relaxed_in": "r²SCAN+U (U = 3 eV on Cu)", "starting_structure": "a calculated one from the Alexandria database"}, "ground_state": {"method": "r²SCAN+U", "program": "dft", "energy_above_hull_meV_per_atom": 95, "magnetic_order": "ferromagnetic", "kind_of_order_is_decided_in_this_method": false}, "notes_on_the_results": {"notes": ["The plasma frequency is 0.49 eV at 3° from [1−10], 0.44 at 6° from the normal to the ab plane and 0.25 at 7° from [110], with a root mean square of 0.41.", "The resistivity times λ is 106 × 10⁻¹⁶ Ω m² at 2° from [1−10], 135 at 6° from the normal to the ab plane and 315 at 6° from [110], with a harmonic mean of 150.", "The mean plasma frequency is 0.00 eV for the majority spin and 0.41 eV for the minority spin, which add in squares. In these sums the two spins have 0.00 and 0.37 states per eV and atom. With one relaxation time, the current's spin polarisation is 100%, in favour of the minority spin.", "The remaining notes are on the crystal's structure and ground state.", "The magnetic order is undecided, since the lowest states are too close to rank with confidence.", "The ground state's Fermi level lies about 0.2 eV above a gap of about 0.9 eV, with 1 electron between them for every 12 atoms, and about 0.2 eV below a gap of about 0.9 eV, with 1 hole between them for every 12 atoms.", "The crystal comes out as a metal with its U, which suits insulators: a U favours moments, and an order of charges or orbitals that would open a gap can be missed."]}, "run_times": {"this_property": ["r²SCAN+U single point with band energies, 8 runs (12 atoms, 720 k-points, spin-polarised): from 55 s (bands at 347 k-points) to 1.8 min (bands at 651 k-points) on 16 vCPUs (AMD EPYC), summing to 9.4 min.", "BoltzTraP2, band interpolation and Boltzmann transport, 3 runs (12 atoms, 2 bands): from 3 s (246 irreducible k-points) to 19 s (1,952 irreducible k-points) on 4 vCPUs (AMD EPYC), summing to 26 s.", "Together these used 2.5 vCPU-hours."]}}